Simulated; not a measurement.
{"formula": "ZnSb", "space_group": "Pbca", "property": "relaxed structure and ground state", "method": {"name": "vdW-DF-cx", "program": "VASP 6.6.1", "in_general": "The crystal is relaxed with density functional theory in VASP, a plane-wave PAW code, using vdW-DF-cx, a nonlocal van der Waals functional, with spin. DFT starts from a learned potential's guess (PET-MAD or PET-OMat) where that lies near the starting structure, and from the starting structure too where the guess goes far. A few collinear magnetic orders are tried wherever a moment survives, and the relaxation keeps the starting symmetry unless such an order lowers it. All this is at 0 K, for perfectly ordered crystals, without zero-point energy, spin–orbit coupling or a Hubbard U. VASP gives the energies, forces and stresses, and our own optimiser moves the atoms and the cell, with the stress corrected for the finite cutoff."}, "structure": {"cell": {"a": 6.184, "b": 7.695, "c": 8.063}, "sites": [["Zn", "8c", 0.0424, 0.1064, 0.1274], ["Sb", "8c", 0.1432, 0.5846, 0.89]], "relaxed_in": "vdW-DF-cx", "starting_structure": "a measured one from the Crystallography Open Database", "before_relaxation": {"space_group": "Pbca", "cell": {"a": 6.218, "b": 7.741, "c": 8.115}, "sites": [["Zn", "8c", 0.0461, 0.1115, 0.1327], ["Sb", "8c", 0.142, 0.5841, 0.8917]]}}, "values": {"volume_Å3_per_atom": 23.98, "density_g_per_cm3": 6.48, "formation_energy_eV_per_atom": -0.004, "band_gap_eV": 0.0, "magnetic_order": "none"}, "measured": ["Measured at an unlisted temperature: a = 6.218 Å, b = 7.741 Å and c = 8.115 Å (Wyckoff, Crystal Structures, volume 1, 1963; COD 9008882). The relaxed volume is 1.8% smaller. In the measured cell, the relaxed fractional coordinates put every atom within 0.07 Å of its measured place."], "notes_on_the_results": {"notes": ["Relaxed ZnSb: space group Pbca, 16 atoms in the primitive cell, 23.98 Å³ per atom, 6.48 g/cm³", "Neighbours: Zn has 4 Sb at 2.64 to 2.88 Å and 1 Zn at 2.68 Å. Sb has 4 Zn at 2.64 to 2.88 Å and 1 Sb at 2.82 Å.", "Formation energy: −0.004 eV per atom, from hcp Zn (space group P6_3/mmc) and rhombohedral Sb (space group R-3m).", "Magnetism: no moments survive from a start with parallel spins.", "Band gap (vdW-DF-cx): none, or under 0.05 eV, as the valence and conduction bands touch or nearly do. They are at most 0.02 eV apart, and the search goes no further. The density of states at the Fermi level, averaged over about 0.1 eV, is under 0.02 per eV per atom."]}, "run_times": {"this_calculation": ["VASP, vdW-DF-cx single point, 3 runs (16 atoms): from 69 s (3×3×3 k-mesh, spin-polarised, light settings) to 2.1 min (54 k-points) on 32 vCPUs (AMD EPYC), summing to 5.2 min.", "The learned potential PET-OMat, finite-difference Hessian to precondition DFT's relaxation, 2 runs (16 atoms): 9 s each on 4 vCPUs (Intel Xeon).", "VASP, vdW-DF-cx relaxation, 2 runs (16 atoms): 5.5 min (54 k-points, 3 steps) and 5.9 min (24 k-points, 5 steps) on 32 vCPUs.", "VASP, vdW-DF-cx single point with band energies (16 atoms, 54 k-points, bands at 387 k-points): 30 min on 32 vCPUs (AMD EPYC).", "Together these used 25 vCPU-hours."]}}